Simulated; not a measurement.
{"formula": "Mg6CrO8", "space_group": "Fm-3m", "property": "magnetic ground state among collinear orders", "method": {"name": "r²SCAN+U (U = 1 eV on Cr)", "program": "dft", "known_error": "On oxides and halides with a U in our tests, it told rightly whether a magnet has a net moment or is an antiferromagnet in 158 of 184, missed measured ordered moments by 0.3 μB on average, and gave an order to 10 of 11 that really have none. Its competing phases and elements may have used one too. Put on one zero, their energies agreed within 0.13 meV per atom in nine of ten, but about one magnetic run in fifty ended in another state."}, "notes": ["The moments are spins alone, and a site's is that within a sphere whose radius is about 0.4 of its atom's shortest bond."], "caution": "Some of these results are doubtful; see the notes after them.", "values": {"magnetic_order": "ferromagnetic", "kind_of_order_is_decided_in_this_method": false, "net_moment_μB_per_formula_unit": 2.0, "magnetisation_T": 0.16, "site_moments_μB": {"Cr": 1.69}, "list_of_orders": [{"order": "parallel spins", "energy_meV_per_magnetic_atom": 0}, {"order": "spins opposed in half of the Cr–Cr pairs at 5.92 Å", "energy_meV_per_magnetic_atom": 0.4}, {"order": "spins opposed in 2/3 of the Cr–Cr pairs at 5.92 Å", "energy_meV_per_magnetic_atom": 1.0}, {"order": "no moments", "energy_meV_per_magnetic_atom": 1932}]}, "structure": {"cell": {"a": 8.378}, "sites": [["Mg", "24d", 0, 0.25, 0.25], ["Cr", "4a", 0, 0, 0], ["O", "8c", 0.25, 0.25, 0.25], ["O", "24e", 0.2294, 0, 0]], "relaxed_in": "r²SCAN+U (U = 1 eV on Cr)", "starting_structure": "a calculated one from the Alexandria database"}, "ground_state": {"method": "r²SCAN+U", "program": "dft", "energy_above_hull_meV_per_atom": 26}, "notes_on_the_results": {"notes": ["By their coarse meshes of k-points, the list's energies can be several meV off.", "The magnetic order is undecided, since the lowest states are too close to rank with confidence. One of them has opposed spins and no net moment, and the values are for another.", "This is the lowest state found from four collinear starts. The list's distances and energies, per Cr, are from rougher runs with fewer k-points, on the structure relaxed from parallel spins. With the full k-points, and relaxed only where that promised a gain, the best other state lies 0.4 meV per Cr higher. The gap depends on the order: in r²SCAN+U and on the same k-points, another state, with opposed spins and no net moment, has a gap that is 0.12 eV wider. In the list, the state at +1932 is a metal.", "The electrons with a U may settle in several states, and this is the lowest that a search found in this cell. The orbitals with a U have less symmetry than the starting structure, and the atoms were free to follow. A run that starts from free atoms' orbitals, with high parallel spins, ends instead in a metal. That lies 19 meV per atom above the lowest state that a search of the orbitals finds, with both on a starting guess that a learned potential had relaxed and DFT hadn't.", "In our tests on oxides of tetravalent or pentavalent Cr, so narrow a gap in r²SCAN with a U was typically a quarter of HSE06's. So it may be several times too narrow, though the only one that we could set against measurement was too wide."]}}